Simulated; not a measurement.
{"material": "Pm-3m VIr₃(110) on Pm-3m MgAg(110)", "family": "joints between two conductors", "design": {"substrate": "MgAg", "film": "VIr3", "fit": 1}, "method": "One abrupt interface between two stoichiometric slabs in vacuum, at 0 K, with the film strained to the substrate. Indices are on the axes of each space group's standard setting. Each crystal was relaxed beforehand in r²SCAN+rVV10 in VASP. The learned potential PET-MAD ranked its faces and endings, and with D3 chose the arrangement, and but for magnetic metals and some other magnets set the film's thinning and inner displacements and each slab's far face, which DFT holds as they are. r²SCAN+rVV10 in our DFT code (PAW, 480 eV, dipole correction) relaxed up to 6 Å on each side of the interface, and the same atoms of each slab alone, for up to three pairs of endings. The values are those of the pair with the highest work of separation less the cost of its two cuts, which is the potential's less what the bare slabs gain in DFT.", "check_against_measurements": {"summary": "The works were compared with published values for 30 pairs. The 6 pairs of solid elements, whose values rest on estimated surface energies, were 0.27 J/m² off (root mean square), but the 24 of a metal on a carbide, nitride or boride, mostly measured as liquid drops and then raised by 28% (the median by which the solid metals' calculated surface energies exceed their liquids' measured surface tensions), were 1.3 J/m² too high on average, and their differences hardly beat predicting none (1.15 against 1.26 J/m²). The work functions of 41 faces, nearly all of elements, were 0.31 eV off, and 0.11 eV too low on average. Works between other compounds, and the distance, are unchecked. About a fifth of the library was added after this comparison: most of its magnets, ordered alloys and semimetals, every crystal of over 24 atoms, and those with Pr, Nd or a noble gas.", "properties": {"work of separation": {"bar": "missed, with an error in a change of 1.18 J/m², against a bar of 0.45 and 1.44 for predicting no change", "least_change_taken_as_resolved": "1.45 J/m²"}, "contact potential": {"bar": "missed, with an error in a change of 0.41 eV, against a bar of 0.30 and 0.82 for predicting no change", "least_change_taken_as_resolved": "0.45 eV"}}}, "warnings": ["Nothing tests how far the two crystals would react in time, or whether this interface could be grown. Other faces, endings or oxygen contents can give very different values."], "substrate": {"formula": "MgAg", "space_group": "Pm-3m", "lattice_lengths_A": [3.286, 3.286, 3.286], "face": "(110)", "cells_in_the_ending": 1, "outer_planes_before_relaxing": "MgAg, MgAg at 2.3 Å", "on_the_relaxed_bare_face": "each element's outermost atom lies at a depth of 0.0 Å for Mg and 0.2 Å for Ag", "bare_work_function_eV": 4.18}, "film": {"formula": "VIr3", "space_group": "Pm-3m", "lattice_lengths_A": [3.8, 3.8, 3.8], "face": "(110)", "cells_in_the_ending": 1, "outer_planes_before_relaxing": "Ir₂, VIr at 1.3 Å, Ir₂ at 2.7 Å", "on_the_relaxed_bare_face": "each element's outermost atom lies at a depth of 0.0 Å for Ir and 1.2 Å for V", "note": "The lattice lengths are the unstrained crystal's, and the bare levels the strained film's.", "bare_work_function_eV": 4.74}, "fit": "3 cells of VIr₃(110) on 4 of MgAg(110), with [1-11] along [001], in 61.1 Å² and 100 atoms; the film is strained by −0.1% and −0.1% in the plane and +0.2% along its normal", "values": {"work_of_separation_J_per_m2": 3.66, "shortest_distance_across_A": 2.64, "contact_potential_eV": 0.55}, "standard_errors": {}, "definitions": {"work_of_separation_J_per_m2": "The energy to part the interface into two relaxed slabs, with the film still strained.", "shortest_distance_across_A": "The shortest distance between an atom of the substrate and one of the film.", "contact_potential_eV": "The film's work function less the substrate's, on the bare faces that join."}, "search": ["the learned potential PET-MAD, with D3's dispersion, relaxed 32 placings of 2 pairs of endings, and has a work of separation of 3.96 J/m² for this one", "MgAg ends, before relaxing and in one cell of its face, in MgAg, MgAg at 2.3 Å", "VIr₃ ends, before relaxing and in one cell of its face, in Ir₂, VIr at 1.3 Å, Ir₂ at 2.7 Å"], "other_endings": ["in the same DFT with VIr₃ ending in VIr, Ir₂ at 1.3 Å, VIr at 2.7 Å, which ranks 0.65 J/m² behind: contact potential +0.14 eV and work of separation 3.01 J/m², with a bare work function of 4.32 eV for VIr₃ and Ir–Mg nearest across (its joined cell's furthest atom, of Ag, moved 0.46 Å)"], "bonding": "shortest distance across 2.64 Å (Ir–Mg, the film's atom first); contacts within 1.17 times their covalent radii and 0.7 Å of both atoms' shortest: Ir–Mg 21.3 per nm² at 2.64–3.10 Å, Ir–Ag 21.3 per nm² at 2.73–3.18 Å, V–Ag 1.6 per nm² at 2.97 Å, V–Mg 1.6 per nm² at 3.03 Å", "structure": {"cell_A": [[6.572, 0.0, 0.0], [0.0, 9.294, 0.0], [0.0, 0.0, 38.4]], "symbols": "Mg Ag Mg Ag Mg Ag Mg Ag Mg Ag Mg Ag Mg Ag Mg Ag Mg Ag Mg Ag Mg Ag Mg Ag Mg Ag Mg Ag Mg Ag Mg Ag Mg Ag Mg Ag Mg Ag Mg Ag V Ir Ir Ir V Ir Ir Ir V Ir Ir Ir V Ir Ir Ir V Ir Ir Ir V Ir Ir Ir V Ir Ir Ir V Ir Ir Ir V Ir Ir Ir V Ir Ir Ir V Ir Ir Ir V Ir Ir Ir V Ir Ir Ir V Ir Ir Ir V Ir Ir Ir", "substrate_atoms": 40, "positions_from_the_learned_potential_A": [[0.0, 0.0, 7.57], [1.64, 2.32, 7.79], [0.0, 2.32, 10.0], [1.64, 9.29, 9.93], [0.0, 0.0, 12.27], [1.64, 2.32, 12.27], [0.07, 2.3, 14.63], [1.55, 9.25, 14.58], [6.4, 9.15, 17.26], [1.84, 2.47, 17.07], [0.0, 4.65, 7.57], [1.64, 6.97, 7.79], [0.0, 6.97, 10.0], [1.64, 4.65, 9.93], [0.0, 4.65, 12.27], [1.64, 6.97, 12.27], [0.07, 6.94, 14.64], [1.58, 4.6, 14.57], [6.44, 4.53, 17.11], [1.84, 7.15, 17.1], [3.29, 0.0, 7.57], [4.93, 2.32, 7.79], [3.29, 2.32, 10.0], [4.93, 9.29, 9.93], [3.29, 0.0, 12.27], [4.93, 2.32, 12.27], [3.23, 2.32, 14.5], [5.03, 0.01, 14.58], [3.3, 0.11, 16.7], [4.85, 2.28, 16.6], [3.29, 4.65, 7.57], [4.93, 6.97, 7.79], [3.29, 6.97, 10.0], [4.93, 4.65, 9.93], [3.29, 4.65, 12.27], [4.93, 6.97, 12.27], [3.23, 6.98, 14.51], [5.0, 4.66, 14.57], [3.29, 4.75, 16.73], [4.85, 6.93, 16.61], [6.29, 4.27, 30.74], [4.1, 5.82, 30.83], [1.9, 5.05, 29.69], [6.29, 6.59, 29.69], [4.1, 5.82, 28.27], [6.29, 4.27, 28.27], [6.29, 6.59, 26.93], [1.91, 5.05, 26.93], [6.29, 4.27, 25.58], [4.1, 5.82, 25.58], [1.91, 5.04, 24.24], [6.29, 6.59, 24.24], [4.1, 5.82, 22.83], [6.29, 4.27, 22.9], [6.28, 6.61, 21.56], [1.92, 5.03, 21.58], [6.28, 4.29, 20.14], [4.09, 5.81, 20.23], [1.86, 5.03, 18.92], [6.31, 6.58, 18.89], [1.9, 7.37, 30.74], [6.29, 8.92, 30.83], [4.09, 8.15, 29.69], [1.91, 0.39, 29.69], [6.29, 8.92, 28.27], [1.91, 7.37, 28.27], [1.91, 0.4, 26.93], [4.1, 8.14, 26.93], [1.91, 7.37, 25.58], [6.29, 8.92, 25.58], [4.1, 8.14, 24.24], [1.91, 0.4, 24.24], [6.29, 8.92, 22.85], [1.91, 7.37, 22.91], [1.89, 0.39, 21.58], [4.1, 8.14, 21.57], [1.9, 7.35, 20.08], [6.27, 8.94, 20.22], [4.07, 8.14, 18.9], [1.93, 0.36, 18.92], [4.1, 1.17, 30.74], [1.91, 2.72, 30.83], [6.28, 1.95, 29.69], [4.1, 3.49, 29.69], [1.91, 2.72, 28.27], [4.1, 1.17, 28.27], [4.1, 3.5, 26.93], [6.29, 1.95, 26.93], [4.1, 1.17, 25.58], [1.91, 2.72, 25.58], [6.29, 1.95, 24.24], [4.1, 3.5, 24.24], [1.9, 2.71, 22.84], [4.1, 1.17, 22.9], [4.09, 3.5, 21.58], [6.3, 1.94, 21.57], [4.11, 1.17, 20.07], [1.93, 2.7, 20.23], [6.29, 2.02, 18.89], [4.14, 3.48, 18.91]], "relaxed_positions_A": [[0.0, 0.0, 7.57], [1.64, 2.32, 7.79], [0.0, 2.32, 10.0], [1.64, 9.29, 9.93], [0.0, 0.0, 12.27], [1.64, 2.32, 12.27], [0.06, 2.31, 14.67], [1.56, 9.25, 14.62], [6.4, 9.16, 17.35], [1.82, 2.46, 17.14], [0.0, 4.65, 7.57], [1.64, 6.97, 7.79], [0.0, 6.97, 10.0], [1.64, 4.65, 9.93], [0.0, 4.65, 12.27], [1.64, 6.97, 12.27], [0.07, 6.95, 14.68], [1.58, 4.61, 14.6], [6.45, 4.53, 17.2], [1.83, 7.15, 17.19], [3.29, 0.0, 7.57], [4.93, 2.32, 7.79], [3.29, 2.32, 10.0], [4.93, 9.29, 9.93], [3.29, 0.0, 12.27], [4.93, 2.32, 12.27], [3.24, 2.32, 14.54], [5.02, 0.01, 14.62], [3.29, 0.08, 16.77], [4.84, 2.26, 16.67], [3.29, 4.65, 7.57], [4.93, 6.97, 7.79], [3.29, 6.97, 10.0], [4.93, 4.65, 9.93], [3.29, 4.65, 12.27], [4.93, 6.97, 12.27], [3.24, 6.98, 14.55], [4.99, 4.67, 14.6], [3.29, 4.74, 16.8], [4.85, 6.93, 16.68], [6.29, 4.27, 30.82], [4.1, 5.82, 30.91], [1.9, 5.05, 29.77], [6.29, 6.59, 29.77], [4.1, 5.82, 28.35], [6.29, 4.27, 28.35], [6.29, 6.6, 27.01], [1.91, 5.05, 27.01], [6.29, 4.27, 25.67], [4.1, 5.82, 25.67], [1.91, 5.05, 24.32], [6.29, 6.6, 24.32], [4.1, 5.83, 22.9], [6.29, 4.27, 23.0], [6.29, 6.61, 21.66], [1.92, 5.04, 21.68], [6.29, 4.3, 20.22], [4.1, 5.82, 20.32], [1.87, 5.03, 19.01], [6.3, 6.58, 19.0], [1.91, 7.37, 30.82], [6.29, 8.92, 30.91], [4.09, 8.15, 29.77], [1.91, 0.4, 29.77], [6.29, 8.92, 28.35], [1.91, 7.37, 28.35], [1.91, 0.4, 27.01], [4.1, 8.15, 27.01], [1.91, 7.37, 25.67], [6.29, 8.92, 25.67], [4.1, 8.15, 24.32], [1.91, 0.4, 24.32], [6.29, 8.92, 22.91], [1.91, 7.37, 23.01], [1.91, 0.4, 21.67], [4.11, 8.15, 21.67], [1.9, 7.34, 20.15], [6.28, 8.94, 20.3], [4.09, 8.14, 19.0], [1.92, 0.36, 19.0], [4.1, 1.17, 30.82], [1.91, 2.72, 30.91], [6.28, 1.95, 29.77], [4.1, 3.5, 29.77], [1.91, 2.72, 28.35], [4.1, 1.18, 28.35], [4.1, 3.5, 27.01], [6.29, 1.95, 27.01], [4.1, 1.18, 25.67], [1.91, 2.72, 25.67], [6.29, 1.95, 24.32], [4.1, 3.5, 24.32], [1.91, 2.72, 22.9], [4.1, 1.18, 23.01], [4.1, 3.51, 21.68], [6.3, 1.94, 21.66], [4.12, 1.17, 20.14], [1.94, 2.71, 20.3], [6.31, 2.04, 18.99], [4.15, 3.5, 19.01]], "largest_force_eV_per_A": 0.022}, "run_times": ["structure search with the learned potential PET-MAD and D3 (100 atoms): 169 s on 16 vCPUs (AMD EPYC).", "r²SCAN+rVV10 relaxation of a slab in our DFT code, 5 runs (40 to 100 atoms): 35 to 377 s each on 16 vCPUs (AMD EPYC).", "r²SCAN+rVV10 single point of a slab in our DFT code, 5 runs (40 to 100 atoms): 65 to 273 s each on 16 vCPUs (AMD EPYC)."]}